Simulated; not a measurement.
{"formula": "Li2B2Se5", "space_group": "C2/c", "property": "Seebeck coefficient against doping and temperature", "of": {"carriers": "holes"}, "method": {"name": "Boltzmann equation at a constant relaxation time, on r²SCAN's bands with spin–orbit coupling", "program": "The DFT code and BoltzTraP2 26.3.1", "known_error": "In our only tests with gaps over 1 eV in r²SCAN, on three oxides and TiCoSb, whose gaps reach 2.2 eV, it fell short of all 14 measured coefficients, typically by a third. Our checks add no k-points between the lines that a note describes, so a value can occasionally be off by several times what they show, above all where many bands cross near an edge, as in a supercell."}, "notes": ["Each mass is that of one parabolic band with as many holes and the same conductivity or Seebeck coefficient.", "The values without an axis are for grains of all orientations side by side. In so low a symmetry the axes are the conductivity's principal ones, which are found anew at each doping and temperature.", "While one sign of carrier conducts, the coefficient depends on how the relaxation time changes with energy, and not on its length. The second set of values has scattering in proportion to the density of states, which in doped crystals missed measurements by more, nearly always falling short, and sometimes had the wrong sign.", "Doping only moves the Fermi level in the static crystal's bands, which is crude at 10²¹ per cm³. Phonon drag and polarons are left out, and whether the crystal can be so doped or so heated isn't calculated.", "The remaining notes are on the crystal's structure and ground state.", "The gap in r²SCAN is typically 20 to 30% too narrow, by our tests."], "caution": "Some of these results are doubtful; see the notes after them.", "values": {"net_doping_per_cm3": [1e+18, 1e+19, 1e+20, 1e+21], "seebeck_coefficient_microvolt_per_K": {"300 K": [504, 310, 149, 89], "600 K": [664, 467, 282, 137], "900 K": [745, 547, 352, 175]}, "seebeck_coefficient_with_scattering_by_density_of_states_microvolt_per_K": {"300 K": [440, 245, 70, -45], "600 K": [552, 354, 163, 8], "900 K": [631, 432, 237, 64]}, "seebeck_coefficient_by_axis_microvolt_per_K": {"best conducting": {"300 K": [503, 309, 150, 91], "600 K": [666, 469, 284, 137], "900 K": [742, 544, 349, 169]}, "second": {"300 K": [505, 310, 147, 77], "600 K": [651, 454, 267, 118], "900 K": [726, 528, 333, 155]}, "third": {"300 K": [504, 310, 152, 106], "600 K": [685, 488, 304, 166], "900 K": [780, 582, 388, 214]}}, "conductivity_over_relaxation_time_1e18_per_ohm_m_s": {"300 K": [0.028, 0.28, 2.6, 15], "600 K": [0.018, 0.17, 1.6, 11], "900 K": [0.011, 0.11, 1.1, 8.9]}, "conductivity_over_relaxation_time_by_axis_1e18_per_ohm_m_s": {"best conducting": {"300 K": [0.038, 0.38, 3.4, 21], "600 K": [0.024, 0.24, 2.2, 16], "900 K": [0.015, 0.15, 1.5, 12]}, "second": {"300 K": [0.032, 0.32, 2.9, 16], "600 K": [0.019, 0.19, 1.7, 11], "900 K": [0.011, 0.11, 1.1, 8.3]}, "third": {"300 K": [0.015, 0.15, 1.3, 8.4], "600 K": [0.01, 0.1, 0.94, 7.1], "900 K": [0.0075, 0.074, 0.73, 6.4]}}, "undoped_seebeck_coefficient_microvolt_per_K": {"900 K": -367}, "undoped_seebeck_coefficient_with_scattering_by_density_of_states_microvolt_per_K": {"900 K": -649}, "undoped_seebeck_coefficient_by_axis_microvolt_per_K": {"best conducting": {"900 K": -622}, "second": {"900 K": -205}, "third": {"900 K": null}}, "undoped_conductivity_over_relaxation_time_1e18_per_ohm_m_s": {"900 K": 3.6e-05}, "undoped_conductivity_over_relaxation_time_by_axis_1e18_per_ohm_m_s": {"best conducting": {"900 K": 5.1e-05}, "second": {"900 K": 4.1e-05}, "third": {"900 K": 1.7e-05}}, "undoped_carriers_of_each_sign_per_cm3": {"900 K": 1100000000000000.0}, "fermi_level_below_the_valence_band_top_eV": {"300 K": [-0.08, -0.02, 0.06, 0.17], "600 K": [-0.26, -0.14, -0.01, 0.13], "900 K": [-0.47, -0.29, -0.11, 0.09]}, "conductivity_mass_in_electron_masses": {"300 K": [0.99, 1.0, 1.1, 1.9], "600 K": [1.6, 1.6, 1.7, 2.5], "900 K": [2.5, 2.5, 2.6, 3.2]}, "seebeck_mass_in_electron_masses": {"300 K": [1.1, 1.1, 1.3, 3.1], "600 K": [1.9, 1.9, 2.0, 2.7], "900 K": [2.3, 2.3, 2.4, 2.6]}, "highest_power_factor_over_relaxation_time_1e10_W_per_m_K2_s": {"300 K": 12, "600 K": 21, "900 K": 27}, "doping_at_that_power_factor_per_cm3": {"300 K": 8e+20, "600 K": 8e+20, "900 K": 1e+21}, "seebeck_coefficient_at_that_power_factor_microvolt_per_K": {"300 K": 97, "600 K": 150, "900 K": 175}, "with_a_coefficient_of_at_least_100_microvolt_per_K": {"highest_power_factor_over_relaxation_time_1e10_W_per_m_K2_s": {"300 K": 12}, "doping_at_that_power_factor_per_cm3": {"300 K": 7e+20}, "seebeck_coefficient_at_that_power_factor_microvolt_per_K": {"300 K": 100}}, "gap_of_these_bands_eV": 1.93}, "structure": {"cell": {"a": 10.71, "b": 5.333, "c": 12.472, "beta": 109.99}, "sites": [["Li", "8f", 0.1237, 0.0207, 0.4323], ["B", "8f", 0.141, 0.4475, 0.7077], ["Se", "4e", 0, 0.7543, 0.25], ["Se", "8f", 0.0655, 0.3384, 0.061], ["Se", "8f", 0.245, 0.3195, 0.3391]], "relaxed_in": "r²SCAN", "starting_structure": "a measured one from the Crystallography Open Database"}, "ground_state": {"method": "r²SCAN", "program": "dft", "energy_above_hull_meV_per_atom": 0, "magnetic_order": "none"}, "notes_on_the_results": {"notes": ["The bands have a gap of 1.93 eV, against a gap of 1.96 eV without spin–orbit coupling.", "Within 0.3 eV of their top, the valence bands have maxima at Γ (one valley), at a point near k = (0.24, 0.55, 0.25) (2 valleys, 0.14 eV lower), at a point near k = (1, 0.38, −0.5) (2 valleys, 0.23 eV lower) and at the zone-boundary point k = (1, 0, 0) (one valley, 0.25 eV lower). Here k is in the reciprocal axes of the conventional cell. Valleys with a barrier of under 15 meV between them count as one. Where two bands cross, the interpolation can make the crossing look like a valley.", "The sums count the calculated bands' states within 1.2 eV of the band edges, with BoltzTraP2's limit on the Fermi function's argument (fd._FD_XMAX) set to 60. For the second set, our script finds the mean squared velocity at each energy in bins of 0.005 meV, on up to eight randomly shifted k-meshes.", "BoltzTraP2 interpolated the bands from 2,030 k-points that symmetry leaves distinct, and misses further points near the edges by about 1 meV. The crystal's lattice planes lie up to 11.7 Å apart, so each k-point near a band edge was put on a line of 16 across the zone, at right angles to those planes. As a check, the sums were repeated with lines of half as many, and with a Fourier series that is smoother from one line to the next, each time with other random shifts. That changes the given tables of Seebeck coefficients and conductivities by 2% or less, with a coefficient's size taken as at least 86 μV/K and at most 500. Any that it changes by over 5%, or doesn't give, is null, as is an axis's coefficient wherever its conductivity is. So is any mass or power factor that rests on one, or itself changes by over 10%, or whose best doping isn't settled.", "The undoped values hang on the gap, and the coefficient above all on the assumption that electrons and holes have the same relaxation time. At 900 K they hold only for a perfect crystal, since a real one's defects can outnumber so few carriers. At 300 and 600 K so few carriers cross the gap that they aren't given.", "The highest power factor is sought among the dopings of 10¹⁷ to 10²¹ per cm³ that give the coefficient the carriers' own sign, and leave the Fermi level within 0.5 eV of the gap. At 900 K it is still rising at one of those limits. At 300 K its coefficient is under 100 μV/K in size, so the carriers' own conduction of heat would leave a poor thermoelectric."]}, "run_times": {"this_property": ["r²SCAN+SOC single point with band energies, 3 runs (18 atoms, 36 k-points): from 36 s (bands at 34 k-points) to 2.8 min (bands at 165 k-points) on 16 vCPUs (Intel Xeon), summing to 4.2 min.", "r²SCAN+SOC single point with band energies, 9 runs (18 atoms, 36 k-points, bands at 204 k-points): 73 s to 7.4 min each on 16 vCPUs (Intel Xeon), summing to 28 min.", "BoltzTraP2, band interpolation and Boltzmann transport, 3 runs (18 atoms, 9 bands): from 16 s (1,022 irreducible k-points) to 44 s (2,030 irreducible k-points) on 4 vCPUs (AMD EPYC), summing to 99 s.", "BoltzTraP2, band interpolation and search for valleys (18 atoms, 9 bands, 200 irreducible k-points): 3 s on 4 vCPUs (Intel Xeon).", "Together these used 8.6 vCPU-hours."]}}